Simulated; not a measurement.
{"formula": "La5Si2Sb", "space_group": "I4/mcm", "property": "Bader charges", "method": {"name": "r²SCAN, with Bader's analysis of the density", "program": "our DFT code", "known_error": "In our tests on over 100 crystals, our DFT code's and VASP's mean charges of an element differed by 0.01 e in the median, and by about 0.3 e at most, in perchlorates, where our DFT code's match a calculation with all the electrons."}, "notes": ["Sites are numbered by element in the order of the structure's list, and are given only where an element's atoms differ by 0.05 e or more.", "A Bader charge is not an oxidation state: in a salt it's usually smaller, and in an alloy it also counts how the atoms share the space.", "Our own script averages the atoms' charges, and gives any maximum of the density on a bond between two like atoms of a non-metal or metalloid to those atoms.", "Electrons between the atoms, as in an electride, count as an atom's unless the density has a maximum there.", "The values leave out spin–orbit coupling.", "The remaining notes are on the crystal's structure and ground state.", "r²SCAN can give a metal moments that are too large, or that the real one lacks, and can choose the wrong order."], "values": {"mean_charges_e": {"La": 1.05, "Si": -1.68, "Sb": -1.89}, "charges_of_unlike_sites_e": {"La1": 0.95, "La2": 1.07}, "mean_basin_volumes_Å3": {"La": 27.9, "Si": 30.0, "Sb": 42.5}}, "structure": {"cell": {"a": 8.118, "c": 14.677}, "sites": [["La", "4c", 0, 0, 0], ["La", "16l", 0.1731, 0.6731, 0.1389], ["Si", "8h", 0.3867, 0.8867, 0], ["Sb", "4a", 0, 0, 0.25]], "relaxed_in": "r²SCAN", "starting_structure": "a calculated one from the Alexandria database"}, "ground_state": {"method": "r²SCAN", "program": "our DFT code", "energy_above_hull_meV_per_atom": 15, "magnetic_order": "ferromagnetic"}, "run_times": {"this_property": ["Our DFT code, r²SCAN single point with Bader charges (16 atoms, 200 k-points, spin-polarised): 47 s on 16 vCPUs (AMD EPYC)."]}}